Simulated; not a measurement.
{"formula": "ZrVP", "space_group": "P4/nmm", "property": "plasma frequency and Fermi velocity", "method": {"name": "r²SCAN", "program": "The DFT code and BoltzTraP2 26.3.1", "known_error": "In our tests on 28 metals, its plasma frequencies missed the measured ones by 13% in the median and were mostly too high, most of all in the magnets Fe and FeSn, at 1.7 and 2.6 times the measured."}, "notes": ["BoltzTraP2 interpolated the bands from 1274 irreducible k-points. The sums over the Fermi surface are at 300 K, without spin–orbit coupling. The plasma frequency is Drude's, unscreened. All electrons are taken to have one mean free path λ, which isn't calculated. Correlations that make electrons heavier are left out."], "values": {"plasma_frequency_eV": 3.66, "rms_fermi_velocity_1e5_m_per_s": 3.56, "resistivity_times_mean_free_path_1e-16_ohm_m2": 14.0, "lowest_plasma_frequency_eV": 2.88, "highest_plasma_frequency_eV": 3.99, "resistivity_times_mean_free_path_along_best_axis_1e-16_ohm_m2": 12.0, "resistivity_times_mean_free_path_along_worst_axis_1e-16_ohm_m2": 21.1}, "structure": {"origin_choice": 2, "cell": {"a": 3.622, "c": 7.028}, "sites": [["Zr", "2c", 0.25, 0.25, 0.3563], ["V", "2a", 0.75, 0.25, 0], ["P", "2c", 0.25, 0.25, 0.756]], "relaxed_in": "r²SCAN", "starting_structure": "a calculated one from the Alexandria database"}, "ground_state": {"method": "r²SCAN", "program": "dft", "energy_above_hull_meV_per_atom": 12, "magnetic_order": "none"}, "notes_on_the_results": {"notes": ["The plasma frequency is 3.99 eV in the ab plane and 2.88 along c, with a root mean square of 3.66. On their own k-mesh, these sums have 0.62 states per eV and atom at the Fermi level.", "The resistivity times λ is 12.0 × 10⁻¹⁶ Ω m² in the ab plane and 21.1 along c, with a harmonic mean of 14.0.", "The remaining notes are on the crystal's structure and ground state.", "The crystal's relaxation began in space group Pmmn with 6 atoms in the primitive cell, and ended within 0.03 Å of the higher symmetry of space group P4/nmm.", "The crystal lies 12 meV per atom above another structure of this formula, a measured one (COD 1534680) in space group Pnma."]}, "run_times": {"this_property": ["r²SCAN single point with band energies, 5 runs (6 atoms, 486 k-points): from 10 s (bands at 90 k-points) to 25 s (bands at 320 k-points) on 4 vCPUs, summing to 88 s.", "r²SCAN single point with band energies, 2 runs (6 atoms, 486 k-points): 6 s (bands at 500 k-points) and 12 s (bands at 1,274 k-points) on 16 vCPUs (AMD EPYC).", "BoltzTraP2, band interpolation and Boltzmann transport, 4 runs (6 atoms, 4 bands): from 3 s (90 irreducible k-points) to 14 s (1,274 irreducible k-points) on 4 vCPUs (AMD EPYC), summing to 25 s.", "Together these used 12 vCPU-minutes."]}}